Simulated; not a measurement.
{"property": "adsorption energy", "adsorbate": "SiMe3(OH)", "adsorbate_name": "hydroxytrimethylsilane", "adsorbate_formula": "C3H10OSi", "surface": "Ir(111), with a quarter layer of O in fcc hollows (2×2)", "series": ["Adsorption of trimethylsilyl compounds, Me3SiX, on Ir(111), with a quarter layer of O in fcc hollows (2×2), changing the group X"], "definition": "The energy of the slab with one adsorbate, less those of the relaxed clean slab and the free adsorbate, so that a negative one means binding. It has no zero-point, thermal or spin–orbit term.", "method": "Plane-wave PAW DFT, with a dipole correction and Gaussian smearing of 0.2 eV, extrapolated to none. r²SCAN+rVV10 relaxed the slabs at a cutoff of 570 eV with a shifted 2×2 mesh, and their energies are single points with a shifted 3×3 mesh. rev-vdW-DF2 and vdW-DF2 each relaxed the lowest structure and its references again, with no search of its own (so a looser form may be lower in it) and with the slab scaled to its own lattice, at 510 eV (570 for vdW-DF2). The free adsorbate is in a box, at Γ with 0.01 eV of smearing, relaxed from a conformer that the learned potential OrbMol chose. The DFT code's cutoffs are the middle of a smooth edge, and its single points have its search for lower electronic states. The slab's runs have no spin.", "slab": "The slab was cut from the bulk crystal, with 4 atomic layers. The lowest 2 are held at the bulk's places. Its cell has 64 Ir and 4 O, and one adsorbate on one side, which is 0.98 per nm².", "search": "The learned potential PET-MAD with D3 and another learned potential proposed poses from 240 starts and 48 further moves. DFT took a few steps in 10 trials, and went on to relax 4. The search was for the whole molecule, and didn't look for its reactions, whose products may lie much lower. Starts were put in contact, so a barrier may lie between the gas and a structure here.", "known_errors": "This sort of face wasn't checked against measurements. On others r²SCAN+rVV10 mostly bound small adsorbates too strongly, with mean errors of 23% for atoms, radicals and CO on bare metals, 31% for other molecules there and 41% on bare conducting compounds. Against the RPA on its own structures, on Cu, Ru, Mo and TiN, r²SCAN+rVV10 bound molecules more strongly by 0.42 eV on average (44%, in 38 cases), and atoms and radicals by 0.45 eV (12%, in 17). rev-vdW-DF2 did so by 21% and 13%. In 70 random cases, two searches that were at least as thorough as this one differed by over 0.05 eV in five (by up to 1.2 eV, or about 50%), and in a sixth only one of them found a minimum with the molecule whole. So a lower structure is missed in a few per cent or more. In 25 cases, 1.3 to 2 times the area moved the energy by 0.02 eV on average (1%), and 0.19 at most. On ten metallic faces two more held layers moved CO's and O's energies by 0.06 eV on average (2%), and by 0.13 at most. ", "adsorption_energy_eV": {"r²SCAN+rVV10": -1.23, "rev-vdW-DF2": -1.01, "vdW-DF2": -0.78}, "agreement": "The 3 functionals agree on the sign. They span 0.45 eV, or 37% of r²SCAN+rVV10's value.", "log10_of_the_desorption_rate_per_s": {"about": "Only an estimate, which takes the binding energy for the barrier. Its prefactor of 1e16 per second is assumed, and could be off by two or three powers of ten. Each 0.1 eV of error in the energy is about another, and r²SCAN+rVV10 mostly binds too strongly, so the true rate is probably higher, and may lie outside the range. A reaction may come first.", "150 °C": {"r²SCAN+rVV10": 1, "range_over_the_functionals": [1, 7]}, "300 °C": {"r²SCAN+rVV10": 5, "range_over_the_functionals": [5, 9]}}, "in_r²SCAN+rVV10": {"geometry": {"about": "A bond here is a distance within 0.4 Å of the sum of two covalent radii, or 0.3 Å with H.", "binding": "Its O is bonded to 1 Ir of the surface. It donates 1 hydrogen bond.", "bonds_to_the_surface": {"adsorbate O (which had bonds to 1 H and 1 Si) to surface Ir": {"ang": [2.2], "bond_index_ICOBI": [0.23]}}, "hydrogen_bonds_ang": [{"adsorbate O–H···O": 2.1}], "height_of_its_lowest_O_over_the_outermost_O_ang": 0.95, "its_most_changed_bonds_free_and_adsorbed_ang": {"Si–O": [[1.657, 1.713]], "Si–C": [[1.867, 1.848], [1.867, 1.86], [1.858, 1.855]], "O–H": [[0.958, 0.971]]}, "angles_free_and_adsorbed_deg": {"at its bonded O": [[117.7], [112.6]]}, "largest_move_in_the_slab_but_for_H_ang": {"Ir": 0.06}, "shortest_distance_to_its_periodic_images_ang": 6.26}, "parts_of_the_energy_eV": {"straining_the_slab": 0.08, "straining_the_adsorbate": 0.11, "between_its_periodic_images_without_the_slab": 0.0, "joining_the_two_in_those_shapes": -1.42}, "rVV10's_term_within_the_whole_eV": -0.5, "bader_charges_e": {"net_on_the_adsorbate's_atoms": 0.13, "at_its_closest_bonds_before_and_after": {"adsorbate O (which had bonds to 1 H and 1 Si)": [-1.43, -1.37], "surface Ir": [-0.06, 0.14]}}, "dipole_of_the_free_adsorbate_debye": 1.27, "work_function_clean_and_covered_eV": [5.76, 4.67], "d_band_centre_of_the_clean_site_from_the_fermi_level_eV": {"Ir": -2.27}, "other_relaxed_structures": [{"binding": "1 of its H is bonded to 1 Ir of the surface. It donates 1 hydrogen bond.", "closest_bonds": ["adsorbate H (which had bonds to 1 C) to surface Ir, 1.93 Å"], "energy_from_the_same_zero_eV": -0.83}], "structure": {"about": "In Å, from the slab's nearest atom, with z along the outward normal.", "cell_ang": [[10.844, 0.0, 0.0], [-5.422, 9.391, 0.0], [0.0, 0.0, 29.0]], "adsorbate": ["Si 3.23 -1.43 2.43", "C 3.70 0.33 2.80", "H 4.12 0.42 3.80", "H 2.82 0.99 2.75", "H 4.44 0.70 2.08", "C 4.68 -2.56 2.28", "H 4.38 -3.54 1.91", "H 5.12 -2.71 3.28", "H 5.46 -2.17 1.63", "C 1.97 -2.06 3.63", "H 2.37 -2.07 4.65", "H 1.07 -1.43 3.64", "H 1.66 -3.08 3.38", "O 2.40 -1.45 0.93", "H 1.51 -1.06 0.99"], "nearest_atoms_of_the_slab": ["O 0.00 0.00 0.00", "Ir 2.68 -1.54 -1.25", "O 5.39 0.02 -0.03", "Ir -0.06 -1.61 -1.26", "O 2.67 -4.67 -0.02", "Ir 5.40 -1.61 -1.25", "Ir 1.37 0.86 -1.25", "Ir 4.09 -3.87 -1.24", "Ir 3.98 0.85 -1.24", "Ir 1.26 -3.87 -1.24", "Ir 6.69 -3.86 -1.23"]}}, "as_the_other_functionals_relaxed_it": {"rev-vdW-DF2": {"lattice_longer_by_percent": 0.6, "bond_from_its_O_to_Ir_ang": 2.22}, "vdW-DF2": {"lattice_longer_by_percent": 4.0, "bond_from_its_O_to_Ir_ang": 2.39}}, "orbital_levels_from_the_vacuum_eV": {"about": "An empty level within 1.2 eV of the vacuum is left out.", "r²SCAN+rVV10": {"free_adsorbate": {"highest_filled": -6.87}}}, "runs_below": "They are those on the slab with its adsorbate, and any that ran out of memory. The references' had like inputs, and are left out with their warnings. The first steps were stopped after six on purpose, which the DFT code can call a failure.", "run_times": ["relaxations with a learned potential, and not DFT (83 atoms): 15 s on one shared H100.", "search for poses with the learned potential PET-MAD-S 1.6.0 and D3 (83 atoms): 1,347 s on 16 vCPUs (AMD EPYC).", "r²SCAN+rVV10 first steps from several poses in the DFT code, 3 runs (83 atoms): 462 to 2,080 s each on 8 vCPUs (AMD EPYC, Intel Xeon).", "r²SCAN+rVV10 relaxation, 4 runs (83 atoms): 320 to 1,068 s each on 8 vCPUs (Intel Xeon).", "r²SCAN+rVV10 single point, 2 runs (83 atoms): 545 to 1,004 s each on 8 vCPUs (AMD EPYC).", "rev-vdW-DF2 relaxation (83 atoms): 332 s on 8 vCPUs (AMD EPYC).", "rev-vdW-DF2 single point (83 atoms): 132 s on 8 vCPUs (AMD EPYC).", "vdW-DF2 relaxation (83 atoms): 1,457 s on 8 vCPUs (Intel Xeon).", "vdW-DF2 single point (83 atoms): 92 s on 16 vCPUs (AMD EPYC)."]}